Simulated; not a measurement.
{"formula": "Sc5HfN5", "space_group": "C2/m", "property": "barrier to an atom's migration", "of": {"atom": "N", "mechanism": "interstitial", "path": "the easiest"}, "method": {"name": "r²SCAN in a supercell, on paths from nudged elastic bands in the learned potential PET-MAD", "program": "The DFT code, with UPET 0.3.1 and ASE 3.30 for the paths", "known_error": ""}, "notes": ["The barrier is the least energy, above the lowest form of one isolated interstitial, at which the hops that were found join into an endless path. The energy to make the interstitial, its binding to other defects, and zero-point motion are left out.", "The supercell has 66 atoms and repeats every 9.6 Å, with the crystal's lattice held. The interstitial is neutral, since the crystal is a metal.", "The potential's own figures and the hops' lengths come from structures that the learned potential PET-MAD relaxed and DFT didn't. The potential was trained on r²SCAN.", "The limiting hop is that of DFT's path, and needn't be the one that sets the potential's own barrier.", "The search follows a limited number of forms and hops, and can miss a lower path.", "Fixed settings of the search for hops, unless a run says otherwise: BFGS relaxes the defect's forms to 0.015 eV/Å or for 150 steps, whichever comes first. Each hop is first relaxed halfway along, in up to 5 of the roomiest ways past the atoms in between. Only hops that may bear on a barrier, and a few more, get a band, by one of those ways. Another way gets one only if its middle lies below that band's top, so a lower way can be missed. A band starts with 5 to 9 images between its ends, and has springs of 1 eV/Å² and the improved tangent. FIRE moves it to 0.3 eV/Å or for 25 steps, and then, with its top image climbing and looser limits for the others, to 0.04 eV/Å or for 80 steps. A band that passes a resting place is split there. A top image that hasn't settled is then moved on its own, by BFGS. A hop is given up if its ends relax to other places, if over 0.12 eV/Å is left on its top image, or if an atom jumps over 2.2 Å between images. In a larger cell BFGS relaxes each form and saddle to 0.01 eV/Å or for 110 steps, with a saddle kept from moving along its unstable mode, or along its band if none is found. It counts as lost there if its fastest atom's distance to one of its 4 nearest neighbours changes by over 0.3 Å. Any band still running 120 minutes into the search is stopped, and so is any relaxation at 180 minutes.", "Fixed settings of the denser bands in PET-MAD: up to 12 hops that still have no saddle, and may decide the easiest path or the barrier that was asked for, get such bands from two starts, and keep the lower. Those have 7 to 35 images between their ends, whatever number the run has set, and springs of 5 eV/Å². FIRE moves them whole for up to 250 steps, and only then do their top images climb, by BFGS. They are given up 220 minutes into the search, and in this potential the search's other two limits on time are 180 minutes longer than usual.", "Fixed settings of DFT's correction of a hop: it takes up to 10 quasi-Newton steps, which start from the potential's force constants and move no atom over 0.2 Å. They end once the next is predicted to change the energy by under 0.02 eV, or 0.06 after the last that is allowed, and that change is added. A saddle whose first forces reach 0.15 eV/Å (rms) is also tested by a step off it, if any step is left.", "The values leave out spin–orbit coupling."], "caution": "Some of these results are doubtful; see the notes after them.", "structure": {"cell": {"a": 10.115, "b": 4.501, "c": 6.381, "beta": 108.59}, "sites": [["Sc", "2a", 0, 0, 0], ["Sc", "4i", 0.3229, 0, 0.1695], ["Sc", "4i", 0.3295, 0, 0.657], ["Hf", "2c", 0, 0, 0.5], ["N", "2d", 0, 0.5, 0.5], ["N", "4i", 0.1642, 0, 0.3331], ["N", "4i", 0.1649, 0, 0.8318]], "relaxed_in": "r²SCAN", "starting_structure": "a calculated one from the Alexandria database"}, "values": {"barrier_eV": 4.53, "path_crosses_the_crystal": "in the ab plane", "hops_calculated_in_DFT": [{"between": "two like interstitial sites", "atoms_move_in_step": false, "atoms_move_by_Å": [3.21, 3.18], "saddle_above_the_lowest_form_eV": 4.53}, {"between": "two like interstitial sites", "atoms_move_in_step": false, "atoms_move_by_Å": [3.18, 3.18], "saddle_above_the_lowest_form_eV": 4.7}, {"between": "two like interstitial sites", "atoms_move_in_step": false, "atoms_move_by_Å": [3.18, 3.18], "saddle_above_the_lowest_form_eV": 5.41}], "neighbours_of_the_atom_that_moves_fastest_at_the_saddle": {"at_the_limiting_saddle": "2 Sc at 1.91 Å and 1 Hf at 2.50 Å", "nearest_other_atom_there": "Sc at 2.55 Å", "nearest_Sc_there_had_they_not_moved": "1.60 to 1.69 Å", "nearest_Sc_when_it_is_on_its_lattice_site": "5 at 2.24 to 2.28 Å"}, "by_the_learned_potential_alone": {"barrier_without_size_correction_eV": 4.26, "energies_along_the_limiting_hop_without_size_correction_eV": [0.0, 2.26, 4.35, 3.3, 1.21, 0.2, 0.89, 2.87, 4.2, 2.17, 0.0]}}, "ground_state": {"method": "r²SCAN", "program": "dft", "energy_above_hull_meV_per_atom": 28, "magnetic_order": "none"}, "notes_on_the_results": {"notes": ["As the potential relaxes it in this supercell, without DFT, the interstitial is at (0.00, 0.50, 0.00), with 6 Sc at 2.17 to 2.28 Å and 12 N at 3.18 to 3.22 Å.", "The path passes a resting place that DFT didn't calculate, and that the potential, on a structure that it alone relaxed, puts within 0.20 eV of the lowest form. If DFT had it lower than that form, the barrier would be higher by the difference.", "The barrier isn't corrected for the strain between the defect and its periodic copies, which is often worth 0.1 eV. The potential's correction, from a cell of 264 atoms (13.5 Å), wasn't applied, since not every form and saddle could be followed into that cell.", "In the potential, and before any correction for the cell's size, the limiting hop has a resting place on the way, 4.15 eV below the saddle.", "On the potential's interstitial and saddle, r²SCAN found forces of 0.17 eV/Å (rms). Relaxing them in r²SCAN moved atoms by up to 0.13 Å. That took 1 step for the interstitial and 1 step for the saddle.", "Of 15 candidate hops, the potential has a finished band for 6. The search dropped 9 of the 15 beforehand, for lying over about 5 eV halfway or for sliding to another resting place. With no correction for the cell's size, it has the limiting hop's top at 4.35 eV. The lowest hops that this calculation left to the potential are one of 4.50 Å along b, with its top at 7.25 eV; one in which 2 atoms move, but not in step, by 4.54 and 3.18 Å, at 7.52 eV; one in which 2 atoms move, but not in step, by 4.55 and 4.52 Å, at 7.82 eV.", "Joining hops into one network in all three directions takes 7.91 eV with a size correction, by a calculation that rests partly on structures which only the potential relaxed. The search sought no hop to a further resting place, which the potential alone puts 7.48 eV above the lowest form in the cell of 66 atoms. That is below the potential's own top for the 7.91 eV hop, so a path by way of it might be lower.", "The potential's own barrier is rough, as any over 3 eV is, since a potential learns few cells that are so squeezed.", "In the supercell the potential has 4.26 eV for the saddle that limits its own easiest path, and on the same structures, with no atom moved, a second potential, PET-OMat, has 4.21 eV."]}, "run_times": {"this_property": ["The learned potential PET-MAD, relaxations and nudged elastic bands for an interstitial's hops, then single points of the smaller cell in PET-OMat (67 atoms, at least 6 paths, minima and saddles relaxed again with 265 atoms): 68 min on 16 vCPUs (AMD EPYC).", "The learned potential PET-MAD, finite-difference Hessian to precondition DFT's steps, 4 runs (67 atoms): 46 to 84 s each on 4 vCPUs (AMD EPYC), summing to 4.2 min.", "r²SCAN single point, 11 runs (67 atoms, 72 k-points): 59 s to 2.0 min each on 16 vCPUs (AMD EPYC), summing to 19 min.", "Together these used 23 vCPU-hours."]}}